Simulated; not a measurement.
{"formula": "W5As4", "space_group": "I4/m", "property": "plasma frequency and Fermi velocity", "method": {"name": "r²SCAN", "program": "The DFT code and BoltzTraP2 26.3.1", "known_error": "In our tests on 28 metals, its plasma frequencies missed the measured ones by 13% in the median and were mostly too high, most of all in the magnets Fe and FeSn, at 1.7 and 2.6 times the measured."}, "notes": ["BoltzTraP2 interpolated the bands from 201 irreducible k-points. The sums over the Fermi surface are at 300 K, without spin–orbit coupling. The plasma frequency is Drude's, unscreened. All electrons are taken to have one mean free path λ, which isn't calculated. Correlations that make electrons heavier are left out."], "values": {"plasma_frequency_eV": 3.74, "rms_fermi_velocity_1e5_m_per_s": 5.18, "resistivity_times_mean_free_path_1e-16_ohm_m2": 18.8, "lowest_plasma_frequency_eV": 2.59, "highest_plasma_frequency_eV": 5.34, "resistivity_times_mean_free_path_along_best_axis_1e-16_ohm_m2": 9.12, "resistivity_times_mean_free_path_along_worst_axis_1e-16_ohm_m2": 39.9}, "structure": {"cell": {"a": 9.616, "c": 3.297}, "sites": [["W", "2a", 0, 0, 0], ["W", "8h", 0.2986, 0.3797, 0], ["As", "8h", 0.0564, 0.2879, 0]], "relaxed_in": "r²SCAN", "starting_structure": "a calculated one from the Alexandria database"}, "ground_state": {"method": "r²SCAN", "program": "dft", "energy_above_hull_meV_per_atom": 30, "magnetic_order": "none"}, "notes_on_the_results": {"notes": ["The plasma frequency is 2.59 eV in the ab plane and 5.34 along c, with a root mean square of 3.74. On their own k-mesh, these sums have 0.34 states per eV and atom at the Fermi level.", "The resistivity times λ is 39.9 × 10⁻¹⁶ Ω m² in the ab plane and 9.12 along c, with a harmonic mean of 18.8."]}, "run_times": {"this_property": ["r²SCAN single point with band energies (9 atoms, 324 k-points, bands at 96 k-points): 19 s on 4 vCPUs (AMD EPYC).", "r²SCAN single point with band energies, 2 runs (9 atoms, 324 k-points): 11 s (bands at 201 k-points) and 14 s (bands at 320 k-points) on 16 vCPUs (AMD EPYC).", "BoltzTraP2, band interpolation and Boltzmann transport, 2 runs (9 atoms, 6 bands): 3 s (96 irreducible k-points) and 3 s (201 irreducible k-points) on 4 vCPUs (AMD EPYC).", "Together these used 8.3 vCPU-minutes."]}}